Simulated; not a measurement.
{"formula": "Cs2CuF4", "space_group": "Cmce", "property": "lattice thermal conductivity", "of": {"temperature_K": 600}, "method": {"name": "the phonons' Boltzmann equation with three-phonon, four-phonon and isotope scattering but none by spins, and wave-like tunnelling between branches, on forces from r²SCAN", "program": "The DFT code, phono3py 4.13 and FourPhonon 1.3, with our own scripts for the force constants", "known_error": "In our tests near 300 K, some in PBEsol, crystals that were too anharmonic for this method or had imaginary modes came out at 0.3 to 4 times the measured value."}, "notes": ["The crystal is taken as perfectly ordered, and any mixing of its elements on one kind of site, as in a solid solution, would usually lower the conductivity, and greatly if their masses differ widely.", "The forces are those of the ferromagnetic state that was calculated, at 0 K. Heat that the spins carry is left out, and so is their scattering of phonons. That scattering would lower the lattice's part, above all where the spins are disordered. In our test at 300 K, MnF₂, MnO and MnTe, and NiO and Fe₂O₃ with a U, came out at 0.7 to 1.4 times their measured conductivities, but Cr₂O₃ at 3.4 times.", "An element's sites are numbered in the order in which the structure lists them.", "Wavevectors q are in the reciprocal axes of the conventional cell.", "The remaining notes are on the crystal's structure and ground state.", "r²SCAN can choose the wrong magnetic order, or give one to a crystal that really has none."], "caution": "Some of these results are doubtful; see the notes after them.", "values": {"conductivity_W_per_m_K": null}, "structure": {"cell": {"a": 14.016, "b": 6.243, "c": 6.243}, "sites": [["Cs", "8d", 0.3556, 0, 0], ["Cu", "4a", 0, 0, 0], ["F", "8d", 0.1368, 0, 0], ["F", "8f", 0, 0.2158, 0.2158]], "relaxed_in": "r²SCAN", "starting_structure": "a guess, made by putting other elements into another crystal's structure, and relaxing or resizing it with learned potentials"}, "ground_state": {"method": "r²SCAN", "program": "dft", "energy_above_hull_meV_per_atom": 0, "magnetic_order": "ferromagnetic", "kind_of_order_is_decided_in_this_method": false}, "notes_on_the_results": {"notes": ["The conductivity isn't settled, since in displacements as large as thermal motion's at 600 K the cubic forces are 36.8% of the harmonic ones, and we trust force constants of the lattice at rest only up to 30%. The fitted force constants give no imaginary phonon.", "Its phonons' widths are on average 13.6% of their frequencies, where we trust this perturbation theory only up to 8%. Without four-phonon scattering, whose calculated rates are unsure once they are so high, the mean width would be 7.0%. The solution itself came to 0.70 W/(m K), as a mean over directions. That and the figures below may be far off, and count as no values. In our tests, crystals that were too anharmonic mostly came out at 0.4 to 0.9 times their measured conductivities, but CuI at 4 times. The force constants were fitted to the forces in 100 randomly displaced supercells, with Born charges found by perturbation theory with PBEsol+U, on the crystal as relaxed in that, with a U of 7 eV on Cu.", "By direction, the solution came to 0.60 W/(m K) along a, 0.74 along b and 0.75 along c.", "The heat capacity is 2.07 MJ/(m³ K). In displacements as large as classical thermal motion's, the cubic forces are 37% of the harmonic ones. The strongest bonds set that figure, which says little of a loosely held atom. Over all the modes, most of which carry little heat, the phonons' widths are on average 13.6% of their frequencies, and would be 7.0% without four-phonon scattering. Four-phonon collisions make 27% of the scattering of those that carry the heat.", "Half of the heat is carried by phonons below 29 cm⁻¹, and nine tenths below 104, in a spectrum that reaches 478 and whose widest gap runs from 315 to 405. Half is carried by free paths of over 6.9 nm, in modes that hold 0.88% of the heat capacity. Half is carried by phonons that are faster than 1.5 km/s, and half by those that live longer than 4.4 ps. These medians follow whichever modes still carry the heat, so more scattering can raise them.", "By frequency, in steps of 50 cm⁻¹ from zero, the shares of the heat are 77, 13, 1, 1, 2 and 3%, with 4% above 300. By branch, counted from the lowest at each wavevector, the first 6 carry 32, 24, 21, 3, 1 and 1%, and the other 36 together 18%.", "These are the 8 modes with the largest shares of the heat on this mesh of 486 wavevectors, each with its number of equivalent wavevectors, its frequency, speed and lifetime, and their joint share: branch 2 at q = (1/3, 0, 0), ×2, 10 cm⁻¹, 1.2 km/s, 72 ps, 3.0%; branch 1 at q = (1/3, 0, 0), ×2, 10 cm⁻¹, 1.2 km/s, 67 ps, 2.7%; branch 3 at q = (0, 1/9, 1/9), ×4, 24 cm⁻¹, 2.7 km/s, 9.4 ps, 2.5%; branch 3 at q = (1/3, 1/9, 1/9), ×8, 32 cm⁻¹, 2.5 km/s, 5.3 ps, 2.5%; branch 1 at q = (0, 0, 1/9), ×2, 8 cm⁻¹, 1.4 km/s, 63 ps, 2.5%; branch 1 at q = (0, 1/9, 1/9), ×4, 11 cm⁻¹, 1.5 km/s, 26 ps, 2.2%; branch 3 at q = (1/3, 0, 0), ×2, 27 cm⁻¹, 3.2 km/s, 7.3 ps, 2.1%; branch 3 at q = (1/3, 1/9, 0), ×4, 29 cm⁻¹, 2.7 km/s, 6.3 ps, 2.0%. The modes nearest Γ also stand for the longer waves that the mesh misses, so their shares, and those of the lowest frequencies, depend on the mesh. The four-phonon rates are sampled at random, so the lifetime and share of a mode that is scattered mostly that way can be far off.", "It would be 36% higher without four-phonon scattering, the same with one isotope of each element, and 1% higher by relaxation times. Tunnelling between modes gives 28% of it, or 0.20 W/(m K), which is left out of the shares of the heat above. Our own correction for the longest sound waves, which phono3py's mesh samples poorly, gives 10% of the conductivity. In grains of 100 nm, whose walls scatter every phonon, it is 0.62 W/(m K), or 89% as much. That includes 0.20 W/(m K) of tunnelling, which was calculated again with the walls' scattering added to the modes' widths. Of the heat in those grains, tunnelling aside, half is carried below 32 cm⁻¹ and nine tenths below 162, and the lowest three branches carry 74%. With tunnelling, the conductivity within such a grain is 0.51 W/(m K) along a, 0.68 along b and 0.68 along c. Tunnelling isn't calculated again for the mean values without four-phonon scattering and with one isotope of each element, but is held at 0.20 W/(m K).", "By the fitted force constants, the lowest optical mode at Γ is 48 cm⁻¹, moving the atoms mostly along b, with 71% of its kinetic energy on Cs, 18% on Cu and 11% on F; and the lowest mode of the waves that double the cell, at the zone-boundary point q = (1, 0, 0), is 22 cm⁻¹, with 63% of its kinetic energy on Cs, 20% on F (10% on F2) and 17% on Cu. Under 40 cm⁻¹ the fit can be off by tens of cm⁻¹, and can hide a weak instability. A mode can be low because its atoms are heavy, so these shares needn't show which atom is held most loosely.", "At 600 K its phonons are strongly damped. Heat then also shifts their frequencies, which is left out, and can change the value by a third or more.", "A separate calculation of its harmonic spectrum, by frozen waves, found no imaginary mode at its own wavevectors.", "The remaining notes are on the crystal's structure and ground state.", "The magnetic order is undecided, since the lowest states are too close to rank with confidence.", "Without a U, the gap in r²SCAN of a compound with moments on an open d shell can be several times too narrow."]}, "run_times": {"this_property": ["Drawing of randomly displaced supercells: 1 s on 4 vCPUs (AMD EPYC).", "r²SCAN single point, 104 runs (spin-polarised): from 5 s (42 atoms, 4 k-points) to 50 s (70 atoms, 4 k-points) on 16 vCPUs, summing to 28 min.", "PBEsol+U single point, 5 runs (14 atoms, spin-polarised): from 6 s (3×3×3 k-mesh, light settings) to 19 s (144 k-points) on 4 vCPUs (AMD EPYC), summing to 47 s.", "PBEsol+U search for the lowest filling of the orbitals, 2 runs (14 atoms, spin-polarised, light settings): 7 s (3×3×3 k-mesh) and 37 s (15 k-points) on 4 vCPUs (AMD EPYC).", "PBEsol+U relaxation (14 atoms, 36 k-points, spin-polarised, 5 steps): 17 s on 4 vCPUs (AMD EPYC).", "PBEsol+U single point with band energies, 3 runs (14 atoms, 144 k-points, spin-polarised): from 10 s (bands at 56 k-points) to 29 s (bands at 64 k-points) on 16 vCPUs, summing to 52 s.", "PBEsol+U DFPT permittivity and Born charges with their ground state (14 atoms, 36 k-points, further k-points of its own for the field's response, spin-polarised): 33 s on 16 vCPUs (Intel Xeon).", "phono3py and FourPhonon, phonon Boltzmann transport with three-phonon scattering and randomly sampled four-phonon processes, after a fit of force constants to given forces (14 atoms, 486 three-phonon q-points): 4.6 min on 16 vCPUs (AMD EPYC).", "Together these used 9.3 vCPU-hours."]}}